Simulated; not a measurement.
{"film": "NiSi2", "face": "NiSi₂(111)", "precursor": "Ni(CH2CHCH2)Cp", "co_reactants": ["Si3H8"], "abbreviations": {"CpH": "cyclopentadiene, C5H6", "Cp": "cyclopentadienyl, C5H5"}, "about": "A calculated cycle of thermal atomic layer deposition (ALD), in growth on one face of the film itself, so it says nothing of nucleation on another material. Its values are calculated, and use a measurement only where they say so. The precursor and the process may never have been tried, and volatility wasn't calculated. * marks an adsorbed species, (g) a gas and (s) a solid. Formulas show which atoms are joined, and no multiple bonds.", "caveat": "In rev-vdW-DF2's tests of this slab with Cl, CO and an adatom, a finer k-mesh than the energies' moved an energy of adsorption by up to 0.02 eV (2.5%), a wider cell (where the site was the same) by 0.009 eV (1.1%), and more held layers by 0.01 eV (1.2%), where the percentages are of those energies' mean size.", "series": ["Thermal ALD on NiSi₂(111) with Si3H8, in which the metal's precursor changes", "Thermal ALD on NiSi₂(111) from Ni(CH2CHCH2)Cp, in which the co-reactant changes", "Thermal ALD from Ni(CH2CHCH2)Cp and Si3H8, in which the film or its face changes"], "conditions": "Ni(CH2CHCH2)Cp at 10 Pa for 2 s, then Si3H8 at 100 Pa for 10 s, each followed by 5 s in vacuum.", "method": {"slab": "The slab was cut from the crystal at rev-vdW-DF2's lattice (a = 5.437 Å), and is 10.9 Å thick, with its lowest 50% of atoms held and Si outermost. In rev-vdW-DF2 it had the lowest surface energy of 18 endings of 9 low-index faces that aren't polar, each in its smallest cell, at chemical potentials midway between those of the film's equilibria with its two neighbouring solids.", "dft": "Plane-wave PAW DFT in our DFT code. Each adsorbed fragment and each step was calculated alone on a slab about 11 to 14 Å wide. Learned potentials proposed poses and paths, and rev-vdW-DF2 gave the structures and the adsorbates' harmonic vibrations. r²SCAN+rVV10, optB88-vdW and RPBE are single points on those. optB88-vdW is close kin to rev-vdW-DF2, so their agreement shows little. RPBE has no dispersion, and can leave a molecule unbound on those structures, which acts as a false barrier to its landing, so its kinetics means little for bulky precursors.", "network": "The steps were listed by rule: the loss of each ligand, the scissions of small fragments, chosen transfers of H and of ligands, and the ways to volatile products. A step outside that list may be faster. A metal complex or silane that any of our cycles doses is taken only in the pose in which it lands, even where a step makes it on the face. Some have a form that is lower by 0.2 to about 2 eV, so such a step can be far too slow. A larger ligand breaks down only by the one or two routes that a rough search with the learned potential PET-MAD found easiest, and takes H in one order. That choice matters: for one Ru precursor, adding other cycles' carbon fragments cut the growth 7 to 600 times, and the precursor's own deposition thousands of times.", "rates": "Harmonic transition-state theory, on the adsorbates' own modes less a saddle's lowest, with those under 50 cm⁻¹ raised to that, and ideal gases with their full entropy. There's no tunnelling, and equivalent paths count once. Diffusion and a molecule's landing in its adsorbed state are assumed to have no barrier. An atom joins or leaves a solid, with no barrier, as a bare adatom. On a flat face a lone one usually lies well above the solid, so the last ligand may leave more easily at a real step or island. A metal atom can also do so with one of the face's O, as at a kink, and in a further run with one halogen. Either can give etching, which may or may not be real. Where DFT's layers of a compound film's own elements, or of Al or Zn, gather into islands, atoms also pass straight between those and the solids, which can speed etching as well as growth, though a step's values are a lone adatom's. Other atoms first have to leave theirs.", "simulation": "Our own mean-field rate equations, with 15 sites a nm² and nothing fitted to measurements, ran from the clean face for up to 100 cycles. Residues can go on building up for thousands, so even a growth that isn't marked as still changing may later fall, or stop. By-products never return, one with a metal, Si or B but no C or H leaves no faster than its vapour pressure in that functional allows (where it isn't also a reactant, and the calculated solids and 100 Pa of O2 can make it up; RPBE's is often many powers of ten above the others', and can give false etching), and the face keeps its structure. In a cycle, residues stay on top and block the face, and a solid that their chemical potentials favour is only noted. The precursor was also run by itself, on the steps that all its cycles on this face share, and once more with its metal's carbides, nitrides, oxides and phosphides free to grow and one atomic layer of the film within reach. Any carbon of its own can also become graphite, with no barrier, in a third such run, and in no other. In those three its own O, and its N except on a nitride, are crowded as its other fragments are. No other solid has a surface of its own, so the model can miss the growth of an oxide that ends a real window. The cycles ended sooner only where they repeated exactly, or were very slow to integrate. Any others are marked as still changing if their deposit varied by over 5% plus 0.005 atoms a nm² in the last 30, unless they swing. A swing's mean can depend on the time steps. The metal and each calculated compound of the film's two elements can grow, with no barrier to nucleation or to mixing, though a bare metal atom reaches a compound only through its pure solid, and one atomic layer of the earlier film can react in each cycle, or in the whole of a reactant's run by itself. Many windows rest on that depth. Si or B that nothing takes up stays adsorbed, so its dose limits itself by assumption. Bare foreign adatoms that are under 1e-20 a site name no solid, unless the face also holds islands of them, or bare carbon chains.", "crowding": "A fragment's binding weakens as in DFT's layers of it, or of one with the same two or more atoms other than H, and steeply beyond the densest, which a small cell can make too sharp for a large ligand. Any other, and NH3, is raised by the layer's spreading pressure times its van der Waals footprint, and if it's volatile by at most its binding. Any attraction in DFT's layers is left out, unless single atoms gather into islands. A gas with a calculated vapour pressure counts as volatile above 1e-4 Pa, a sharp switch that can itself start or stop the growth. Only this cycle's own layers lend their curves, so another cycle on this face may crowd the same fragment differently. A molecule that may lie on top of the layer takes almost no room, so one that evaporates slowly can pile up past a layer. A metal complex's saddle is raised as its reactants are, and any other by the mean of its two sides. There are no hydrogen bonds between unlike species, so NH3 and H2O are hindered too much. In 5678 of our rev-vdW-DF2 calculations of a fragment or a saddle in a layer of another, made after this rule was chosen, the mean rise was 0.52 eV, and 0.80 eV by this rule, whose mean error was 0.50 eV (77% of the rises' mean size). 40% of those layers were of O, CO, Cl or F, and 75% on pure metals. A full layer can jam, since a step's products need their whole size in it, which can give a false lack of growth. Growth can be very sensitive to those sizes: making one residue 7% smaller cut one cycle's a hundredfold, and giving fragments that differ only in H their own sizes, in place of one, moved some onsets by over 200 K, in several functionals alike. The model also assumes that H crowds only H, that bare metal atoms crowd only each other, that a co-reactant's own O, N, halogen, Si, B, Al or Zn species crowd only each other (but for O beside a halide or oxide precursor), and that all the rest crowd each other. In DFT's layers those groups do crowd each other. The assumption stands in for a real layer's defects and for reactions on top of it, so the groups' amounts can add up to more than a real face holds. One further run has a single group. Where a layer was calculated in two cells, and its lone fragment binds more strongly in the wider one than in the narrower, that gain is left out, as is any smaller repulsion."}, "checks_against_measurements": ["This model missed our pass mark against published processes (70% of each outcome right, and temperatures within 50 K, better than guessing their median and 75% in order). So did an earlier version, whose cases guided its changes. It ran at its own doses, on flat faces, and is fitted to no case, but wasn't built blind to any. Growth counted, self-limited or not, at any temperature that the paper tried, unless one foreign solid stayed favoured. The figures are rev-vdW-DF2's. Its new cases are too few for a pass. Of 6 processes that grew the metal, it grew it in 3, but all of those are just old cases with one more dose. In 6 that grew an oxide or a nitride, it grew no metal, but nothing else either. For 7 precursors, its temperatures of decomposition were a mean 219 K from the published ones (42% of the absolute temperature; +162 K with its sign), or 120 K (23%; +40 K) if their carbon can become graphite, against 85 K for guessing their median. Many of the published ones are only upper bounds, and one is disputed. On the old cases, which are no test of the changes, it grew the metal in 19 of the 24 that did (RPBE in 4, and rev-vdW-DF2 in 2 if every adsorbate crowds every other), and wrongly in 3 of the 11 that didn't. It was off by 78 K (16%; +58 K) in 18 lowest reported temperatures of growth, against 47 K for guessing, and by 267 K (50%; +255 K) in 8 of decomposition, or 126 K (24%; +37 K) with graphite, against 86 K. Temperatures outside 50 to 650 °C count as those ends, and without graphite 9 of the 15 precursors didn't decompose below 650 °C. Most of the processes that grew the metal burn the ligands of Ru, Rh or Ir, and none confirms the model's growth from a chloride, or of a silicide or an aluminide.", "Against the tabulated enthalpies of 26 whole reactions of 12 precursors (halides, carbonyls and RuO₄), for each molecule of precursor, the mean absolute error was 1.57 eV (47% of the mean size) in rev-vdW-DF2, 1.59 (47%) in r²SCAN+rVV10, 1.94 (57%) in optB88-vdW and 1.76 (52%) in RPBE. Every one was too far uphill in every method, so the methods' spread doesn't show this error. VASP repeated three of them in all but RPBE, and was a further 0.05 to 0.36 eV uphill (2% to 13% of the error). In rev-vdW-DF2, 93 differences between them of over 0.3 eV (5.1 on average) were 15% off, and 95% had the right sign. So rev-vdW-DF2 missed our pass mark (0.5 eV and 15%). For 3 that burn two precursors' ligands, the mean absolute error was 5.53 eV (8.9% of the mean size) in rev-vdW-DF2, 4.46 (7.1%) in r²SCAN+rVV10, 5.67 (9.1%) in optB88-vdW and 4.88 (7.8%) in RPBE. So rev-vdW-DF2 missed our pass mark (the same).", "Against 15 barriers of small molecules on Ru, Rh, Ir and NiAl, derived from measurements (three are those of functionals that match molecular beams, one of them RPBE), the mean absolute error was 0.41 eV (46% of the mean size) in rev-vdW-DF2, 0.50 (55%) in r²SCAN+rVV10, 0.35 (39%) in optB88-vdW and 0.16 (18%) in RPBE. On average rev-vdW-DF2 put the 7 from the gas 0.56 eV (77%) too low, the 5 splittings on the surface 0.29 eV (31%) too low and the 3 recombinations 0.28 eV (22%) too high. In rev-vdW-DF2, 29 differences between them of over 0.2 eV (0.87 on average) were 58% off, and 86% had the right sign. So rev-vdW-DF2 missed our pass mark (0.2 eV and 25%, with differences under 50% off and 85% right in sign). RPBE met it. Trends between faces are barely tested. No measured case had a halogen, a precursor or a large ligand, or was on Mo or a silicide.", "Against 9 binding energies of H, O and small molecules on Ru, Rh and Ir, derived from measurements, the mean absolute error was 0.33 eV (29% of the mean size) in rev-vdW-DF2, 0.49 (43%) in r²SCAN+rVV10, 0.33 (29%) in optB88-vdW and 0.29 (25%) in RPBE. In rev-vdW-DF2, all of them were too strong. RPBE's error is mostly that of NH₃ and two alkanes, which it binds too weakly or not at all. In rev-vdW-DF2, 7 differences between them of over 0.2 eV (0.61 on average) were 25% off, and 100% had the right sign. So rev-vdW-DF2 missed our pass mark (0.2 eV and 25%, with differences under 50% off and 85% right in sign). Trends between faces are barely tested. No measured case had a halogen, a precursor or a large ligand, or was on Mo or a compound."], "this_network": {"fragments": 70, "steps": {"with a saddle": 97, "with no saddle on their lowest proposed path": 4, "with an estimated top": 3}, "layers": 13}, "how_steps_are_given": "Each functional's list is the reaction energy and the barrier (electronic, in eV), and log10 of the rate constant per second at 200, 300 and 400 °C. All are for the bare face, and count from reactants that lie apart, so crowding changes them. A rate is the constant times each reactant's coverage, and a landing's is for one site at its dose's pressure. The bonds and the prefactor are rev-vdW-DF2's, and the prefactor goes with the electronic barrier at 300 °C. The lists of fastest steps rank only scissions, chosen transfers and desorption, and not additions or most other reverse steps, which may be faster.", "cycle": {"simulation": "rev-vdW-DF2's at 275 °C", "outcome": "self-limited growth", "its last cycle's balance for each Ni atom, to two figures, without traces but with side reactions, which an endless supply of gas can make huge": "Ni(CH2CHCH2)Cp(g) + 0.67 Si3H8(g) → NiSi2(s) + 0.98 CpH(g) + 0.73 CH3CHCH2(g) + 0.27 CH2CCH2(g) + 1.9 H2(g)", "route": "One closed route along that cycle's net flows, for one unit of NiSi2. Others run beside it, so its net reaction needn't be the balance.", "net": {"reaction": "Ni(CH2CHCH2)Cp(g) + 2/3 Si3H8(g) → NiSi2(s) + CpH(g) + CH3CHCH2(g) + 5/3 H2(g)", "electronic energy, and free energy at 200, 300 and 400 °C with each gas at 1 bar, in eV": {"rev-vdW-DF2": [-2.52, -3.53, -3.75, -3.96], "r²SCAN+rVV10": [-2.53, -3.54, -3.76, -3.98], "optB88-vdW": [-2.27, -3.28, -3.5, -3.71], "RPBE": [-2.18, -3.19, -3.41, -3.63]}, "agreement": "The functionals agree on the sign at 300 °C, where they differ by up to 0.35 eV, or 10% of its mean size.", "by_other_methods": {"about": "Enthalpy at 298 K, partly from measurement. The gases and the solid's free atoms are in each method, in Gaussians, with rev-vdW-DF2's vibrations. The atoms condense by their elements' measured enthalpies of sublimation (CRC Handbook, 2000), and a compound forms from its elements in rev-vdW-DF2. It has no spin–orbit coupling, whose lowering of a heavy atom would put deposition further downhill. No rate or simulation uses it. Against the tabulated enthalpies of 12 reductions of gaseous halides and oxides by H₂, the mean absolute error was 0.46 eV (20% of the mean size) in ωB97M-V, 0.55 (23%) in ωB97M(2) and 0.35 (15%) in CCSD(T). So ωB97M-V missed our pass mark (0.5 eV and 15%). On the 26 reactions by which the slabs' methods were checked, the mean absolute error was 0.72 eV (21% of the mean size) in ωB97M-V, 0.85 (25%) in ωB97M(2) and 0.32 (9.4%) in CCSD(T). On the 3 that burn ligands, the mean absolute error was 1.68 eV (2.7% of the mean size) in ωB97M-V, 1.68 (2.7%) in ωB97M(2) and 0.32 (2.1%) in CCSD(T) (on the 1 that gave a value). No scored case had Rh or Ir. The double hybrid ωB97M(2) can break down on Ni and Co complexes: it gives 4.0 eV for Ni(CO)4 → Ni + 4 CO, over twice CCSD(T)'s 1.9. No scored case had Co.", "enthalpy_at_25_°C_eV": {"CCSD(T)": -2.28, "ωB97M-V": -3.14, "ωB97M(2)": -1.22}}}, "doses": [{"dose": "Ni(CH2CHCH2)Cp", "sum": "Ni(CH2CHCH2)Cp(g) + 2 Si* → NiSi2(s) + cyclo[CCHCHCHCH]* + CH3CHCH2(g)", "steps": [{"step": "Ni(CH2CHCH2)Cp(g) → Ni(CH2CHCH2)(Cp)*", "rev-vdW-DF2": [-1.72, 0.0, 3.8, 3.8, 3.7], "r²SCAN+rVV10": [-1.94, 0.0, 3.8, 3.8, 3.7], "optB88-vdW": [-1.84, 0.0, 3.8, 3.8, 3.7], "RPBE": [-0.45, 0.0, 2.7, 2.0, 1.6]}, {"step": "Ni(CH2CHCH2)(Cp)* → Ni(Cp)* + CH2CHCH2*", "note": "Its top is the highest of several saddles.", "rev-vdW-DF2": [-1.27, 0.31, 10.8, 11.3, 11.7], "r²SCAN+rVV10": [-1.28, 0.43, 9.5, 10.3, 10.8], "optB88-vdW": [-1.19, 0.25, 11.4, 11.8, 12.2], "RPBE": [-1.08, 0.27, 11.2, 11.7, 12.1], "bonds_at_the_saddle": "Ni–C 2.82 Å", "log10_prefactor": 14.0}, {"step": "Ni(Cp)* → Ni* + (Cp)*", "rev-vdW-DF2": [0.28, 0.51, 7.8, 8.8, 9.4], "r²SCAN+rVV10": [0.31, 0.62, 6.7, 7.8, 8.6], "optB88-vdW": [0.23, 0.49, 8.0, 8.9, 9.5], "RPBE": [0.17, 0.51, 7.9, 8.8, 9.4], "bonds_at_the_saddle": "Ni–C 2.39 Å", "log10_prefactor": 13.2}, {"step": "(Cp)* → cyclo[CCHCHCHCH]* + H*", "rev-vdW-DF2": [0.08, 1.33, -0.6, 1.6, 3.2], "r²SCAN+rVV10": [-0.07, 1.25, 0.2, 2.3, 3.7], "optB88-vdW": [0.13, 1.44, -1.8, 0.6, 2.3], "RPBE": [0.25, 1.5, -2.4, 0.1, 1.9], "bonds_at_the_saddle": "C–H 1.75 Å", "log10_prefactor": 13.3}, {"step": "CH2CHCH2* + H* → CH3CHCH2*", "rev-vdW-DF2": [-0.15, 0.72, 6.9, 8.2, 9.1], "r²SCAN+rVV10": [-0.06, 0.79, 6.1, 7.6, 8.6], "optB88-vdW": [-0.13, 0.76, 6.4, 7.8, 8.8], "RPBE": [-0.24, 0.59, 8.2, 9.3, 10.0], "bonds_at_the_saddle": "C–H 1.38 Å", "log10_prefactor": 14.5}, {"step": "CH3CHCH2* → CH3CHCH2(g)", "rev-vdW-DF2": [1.07, 1.07, 7.2, 9.0, 10.3], "r²SCAN+rVV10": [1.23, 1.23, 5.4, 7.6, 9.1], "optB88-vdW": [1.1, 1.1, 6.8, 8.7, 10.1], "RPBE": [0.33, 0.33, 13.0, 13.1, 13.1], "log10_prefactor": 18.4}, {"step": "Ni* → Ni(s)", "reaction_energy_eV": {"rev-vdW-DF2": 0.28, "r²SCAN+rVV10": 0.28, "optB88-vdW": 0.23, "RPBE": 0.4}}, {"step": "1/2 Ni(s) + Si* → 1/2 NiSi2(s)", "times": "2", "reaction_energy_eV": {"rev-vdW-DF2": -0.59, "r²SCAN+rVV10": -0.73, "optB88-vdW": -0.47, "RPBE": -0.49}}]}, {"dose": "Si3H8", "sum": "cyclo[CCHCHCHCH]* + 2/3 Si3H8(g) → CpH(g) + 5/3 H2(g) + 2 Si*", "steps": [{"step": "Si3H8(g) → Si3H8*", "times": "2/3", "rev-vdW-DF2": [-0.53, 0.0, 4.9, 4.9, 4.8], "r²SCAN+rVV10": [-0.51, 0.0, 4.9, 4.9, 4.8], "optB88-vdW": [-0.64, 0.0, 4.9, 4.9, 4.8], "RPBE": [0.29, 0.29, -2.3, -1.5, -1.0]}, {"step": "Si3H8* → SiH3SiHSiH3* + H*", "times": "2/3", "rev-vdW-DF2": [-0.76, 0.5, 7.9, 8.7, 9.3], "r²SCAN+rVV10": [-0.99, 0.52, 7.7, 8.5, 9.1], "optB88-vdW": [-0.74, 0.55, 7.4, 8.3, 8.9], "RPBE": [-0.73, 0.6, 6.8, 7.8, 8.5], "bonds_at_the_saddle": "Si–H 1.73 Å", "log10_prefactor": 13.1}, {"step": "SiH3SiHSiH3* → SiH3SiH* + SiH3*", "times": "2/3", "rev-vdW-DF2": [-0.3, 0.5, 6.7, 7.6, 8.2], "r²SCAN+rVV10": [-0.39, 0.56, 6.1, 7.1, 7.8], "optB88-vdW": [-0.22, 0.62, 5.4, 6.6, 7.3], "RPBE": [-0.21, 0.68, 4.7, 6.0, 6.9], "bonds_at_the_saddle": "Si–Si 2.51 Å", "log10_prefactor": 12.0}, {"step": "SiH3SiH* → SiH3* + SiH*", "times": "2/3", "rev-vdW-DF2": [-0.28, 0.31, 9.7, 10.2, 10.6], "r²SCAN+rVV10": [-0.32, 0.31, 9.7, 10.2, 10.6], "optB88-vdW": [-0.3, 0.33, 9.4, 10.0, 10.4], "RPBE": [-0.22, 0.33, 9.4, 10.0, 10.4], "bonds_at_the_saddle": "Si–Si 2.67 Å", "log10_prefactor": 12.9}, {"step": "SiH3* → SiH2* + H*", "times": "4/3", "rev-vdW-DF2": [0.04, 0.74, 4.7, 6.0, 6.9], "r²SCAN+rVV10": [-0.04, 0.82, 3.8, 5.2, 6.3], "optB88-vdW": [0.12, 0.84, 3.6, 5.1, 6.1], "RPBE": [0.11, 0.83, 3.7, 5.1, 6.2], "bonds_at_the_saddle": "Si–H 1.59 Å", "log10_prefactor": 12.5}, {"step": "SiH2* → SiH* + H*", "times": "4/3", "rev-vdW-DF2": [-0.1, 0.39, 9.5, 10.1, 10.5], "r²SCAN+rVV10": [-0.14, 0.42, 9.1, 9.8, 10.3], "optB88-vdW": [-0.12, 0.42, 9.2, 9.9, 10.3], "RPBE": [-0.13, 0.37, 9.7, 10.3, 10.7], "bonds_at_the_saddle": "Si–H 1.98 Å", "log10_prefactor": 13.5}, {"step": "SiH* → Si* + H*", "times": "2", "note": "Its lowest proposed path only rose, with no saddle, so the barrier is a lower bound for that path.", "rev-vdW-DF2": [-0.28, 0.14, 11.8, 12.0, 12.2], "r²SCAN+rVV10": [-0.3, 0.19, 11.3, 11.6, 11.8], "optB88-vdW": [-0.32, 0.14, 11.8, 12.0, 12.2], "RPBE": [-0.33, 0.14, 11.8, 12.0, 12.1], "log10_prefactor": 13.2}, {"step": "cyclo[CCHCHCHCH]* + H* → (Cp)*", "rev-vdW-DF2": [-0.08, 1.25, 0.3, 2.6, 4.2], "r²SCAN+rVV10": [0.07, 1.33, -0.5, 1.9, 3.6], "optB88-vdW": [-0.13, 1.31, -0.4, 2.0, 3.7], "RPBE": [-0.25, 1.25, 0.3, 2.5, 4.2], "bonds_at_the_saddle": "C–H 1.75 Å", "log10_prefactor": 13.6}, {"step": "(Cp)* + H* → CpH*", "rev-vdW-DF2": [-0.36, 0.89, 3.7, 5.2, 6.3], "r²SCAN+rVV10": [-0.34, 0.99, 2.6, 4.3, 5.6], "optB88-vdW": [-0.31, 0.96, 2.9, 4.6, 5.8], "RPBE": [-0.25, 0.92, 3.3, 4.9, 6.1], "bonds_at_the_saddle": "C–H 1.33 Å", "log10_prefactor": 13.0}, {"step": "CpH* → CpH(g)", "rev-vdW-DF2": [1.46, 1.46, 3.5, 6.1, 7.8], "r²SCAN+rVV10": [1.65, 1.65, 1.5, 4.4, 6.4], "optB88-vdW": [1.48, 1.48, 3.3, 5.9, 7.7], "RPBE": [0.45, 0.45, 13.0, 13.1, 13.1], "log10_prefactor": 18.9}, {"step": "2 H* → H2*", "times": "5/3", "rev-vdW-DF2": [0.52, 1.32, 0.0, 2.3, 3.9], "r²SCAN+rVV10": [0.79, 1.58, -2.8, 0.0, 1.9], "optB88-vdW": [0.54, 1.36, -0.5, 1.9, 3.5], "RPBE": [0.45, 1.36, -0.5, 1.9, 3.5], "bonds_at_the_saddle": "H–H 1.08 Å", "log10_prefactor": 13.9}, {"step": "H2* → H2(g)", "times": "5/3", "rev-vdW-DF2": [0.05, 0.05, 11.3, 11.2, 11.1], "r²SCAN+rVV10": [0.04, 0.04, 11.4, 11.3, 11.2], "optB88-vdW": [0.06, 0.06, 11.1, 11.1, 11.0], "RPBE": [-0.02, 0.0, 12.0, 11.8, 11.6], "log10_prefactor": 11.6}]}]}, "competing_reactions": {"fastest_steps_of_each_reactant_and_ligand": {"Ni(CH2CHCH2)(Cp)*": [{"step": "Ni(CH2CHCH2)(Cp)* → Ni(Cp)* + CH2CHCH2*", "values": "as above"}, {"step": "Ni(CH2CHCH2)(Cp)* → Ni(CH2CHCH2)* + (Cp)*", "note": "Its top is the highest of several saddles.", "rev-vdW-DF2": [-1.26, 0.43, 8.6, 9.4, 10.0], "r²SCAN+rVV10": [-1.28, 0.59, 7.0, 8.1, 8.8], "optB88-vdW": [-1.2, 0.4, 9.0, 9.7, 10.2], "RPBE": [-1.2, 0.46, 8.3, 9.2, 9.8], "bonds_at_the_saddle": "Ni–C 2.10 Å", "log10_prefactor": 13.2}, {"step": "Ni(CH2CHCH2)(Cp)* → Ni(cyclo[CCHCHCHCH])(CH2CHCH2)* + H*", "note": "Its top is the highest of several saddles.", "rev-vdW-DF2": [-0.63, 0.99, 5.2, 6.7, 7.8], "r²SCAN+rVV10": [-0.89, 1.1, 3.9, 5.7, 6.9], "optB88-vdW": [-0.61, 1.02, 4.8, 6.4, 7.5], "RPBE": [-0.27, 1.18, 3.1, 5.0, 6.3], "bonds_at_the_saddle": "C–H 1.65 Å", "log10_prefactor": 15.4}, {"step": "Ni(CH2CHCH2)(Cp)* → Ni(CH2CHCH2)Cp(g)", "rev-vdW-DF2": [1.72, 1.72, 0.6, 3.6, 5.7], "r²SCAN+rVV10": [1.94, 1.94, -1.7, 1.7, 4.1], "optB88-vdW": [1.84, 1.84, -0.7, 2.6, 4.8], "RPBE": [0.45, 0.45, 13.0, 13.1, 13.1], "log10_prefactor": 18.7}], "Si3H8*": [{"step": "Si3H8* → Si3H8(g)", "rev-vdW-DF2": [0.53, 0.53, 11.4, 12.2, 12.8], "r²SCAN+rVV10": [0.51, 0.51, 11.7, 12.4, 12.9], "optB88-vdW": [0.64, 0.64, 10.3, 11.3, 12.0], "RPBE": [-0.29, 0.0, 13.0, 13.1, 13.1], "log10_prefactor": 16.9}, {"step": "Si3H8* → SiH3SiHSiH3* + H*", "values": "as above"}, {"step": "Si3H8* → SiH3SiH2SiH2* + H*", "rev-vdW-DF2": [-0.71, 0.74, 4.8, 6.1, 7.0], "r²SCAN+rVV10": [-0.94, 0.71, 5.2, 6.4, 7.3], "optB88-vdW": [-0.7, 0.82, 4.0, 5.4, 6.4], "RPBE": [-0.65, 0.87, 3.5, 5.0, 6.0], "bonds_at_the_saddle": "Si–H 1.70 Å", "log10_prefactor": 12.6}], "CH2CHCH2*": [{"step": "CH2CHCH2* → CH2CCH2* + H*", "rev-vdW-DF2": [0.18, 1.29, 1.3, 3.5, 5.0], "r²SCAN+rVV10": [0.05, 1.21, 2.2, 4.2, 5.6], "optB88-vdW": [0.23, 1.4, 0.1, 2.5, 4.2], "RPBE": [0.29, 1.42, 0.0, 2.4, 4.1], "bonds_at_the_saddle": "C–H 1.73 Å", "log10_prefactor": 14.8}, {"step": "CH2CHCH2* → CH2CHCH* + H*", "rev-vdW-DF2": [0.25, 1.54, -0.6, 2.0, 3.8], "r²SCAN+rVV10": [0.1, 1.57, -0.9, 1.8, 3.6], "optB88-vdW": [0.21, 1.61, -1.3, 1.4, 3.4], "RPBE": [0.17, 1.52, -0.4, 2.2, 4.0], "bonds_at_the_saddle": "C–H 1.41 Å", "log10_prefactor": 15.5}, {"step": "CH2CHCH2* → CH2CH* + CH2*", "rev-vdW-DF2": [0.81, 1.84, -5.0, -1.7, 0.7], "r²SCAN+rVV10": [0.8, 1.83, -4.9, -1.6, 0.8], "optB88-vdW": [0.77, 1.86, -5.1, -1.8, 0.6], "RPBE": [0.71, 1.95, -6.0, -2.5, 0.0], "bonds_at_the_saddle": "C–C 2.54 Å", "log10_prefactor": 14.6}], "(Cp)*": [{"step": "(Cp)* → cyclo[CCHCHCHCH]* + H*", "values": "as above"}, {"step": "(Cp)* → CHCHCHCHCH*", "rev-vdW-DF2": [0.44, 1.66, -4.8, -1.9, 0.2], "r²SCAN+rVV10": [0.29, 1.63, -4.4, -1.5, 0.5], "optB88-vdW": [0.39, 1.69, -5.1, -2.1, 0.0], "RPBE": [0.52, 1.88, -7.1, -3.8, -1.4], "bonds_at_the_saddle": "C–C 2.45 Å", "log10_prefactor": 12.8}]}, "the_precursor_alone": {"about": "One dose and purge of the precursor on the clean face at 400 °C, in rev-vdW-DF2's simulation.", "gases_given_off_less_taken_up_per_nm2": {"Ni(CH2CHCH2)Cp(g)": -6.8, "CH3CHCH2(g)": 4.4, "CH2CCH2(g)": 2.3, "CpH(g)": 2.1}, "left_on_each_nm2": {"cyclo[CCHCHCHCH]*": 3.8, "cyclo[CH(Si)CHCHCHCH]*": 0.92, "CHCHCH*": 0.14}, "one_of_its_routes": "1/3 NiSi2(s) + Ni(CH2CHCH2)Cp(g) → 2/3 Ni2Si(s) + cyclo[CCHCHCHCH]* + CH3CHCH2(g)", "steps": [{"step": "Ni(CH2CHCH2)Cp(g) → Ni(CH2CHCH2)(Cp)*", "values": "as above"}, {"step": "Ni(CH2CHCH2)(Cp)* → Ni(Cp)* + CH2CHCH2*", "values": "as above"}, {"step": "Ni(Cp)* → Ni* + (Cp)*", "values": "as above"}, {"step": "(Cp)* → cyclo[CCHCHCHCH]* + H*", "values": "as above"}, {"step": "CH2CHCH2* + H* → CH3CHCH2*", "values": "as above"}, {"step": "CH3CHCH2* → CH3CHCH2(g)", "values": "as above"}, {"step": "Ni* → Ni(s)", "values": "as above"}, {"step": "2/3 NiSi2(s) → 1/3 Ni2Si(s) + Si*", "times": "2", "reaction_energy_eV": {"rev-vdW-DF2": 0.22, "r²SCAN+rVV10": 0.38, "optB88-vdW": 0.13, "RPBE": 0.14}}, {"step": "1/2 Ni(s) + Si* → 1/2 NiSi2(s)", "times": "2", "values": "as above"}]}, "by_thermodynamics": {"about": "Each reactant's most favourable overall reaction by itself or with the film, whatever its rate, among the calculated solids and this network's gases, by rev-vdW-DF2's free energy at 300 °C.", "Ni(CH2CHCH2)Cp": {"reaction": "9 NiSi2(s) + Ni(CH2CHCH2)Cp(g) → 10 NiSi(s) + 8 SiC(s) + 5 H2(g)", "electronic energy, and free energy at 200, 300 and 400 °C with each gas at 1 bar, in eV": {"rev-vdW-DF2": [-7.08, -9.55, -9.84, -10.15], "r²SCAN+rVV10": [-6.74, -9.21, -9.51, -9.82], "optB88-vdW": [-7.92, -10.39, -10.69, -10.99], "RPBE": [-3.96, -6.43, -6.72, -7.03]}, "agreement": "The functionals agree on the sign at 300 °C, where they differ by up to 3.97 eV, or 43% of its mean size."}, "Si3H8": {"reaction": "Si3H8(g) → 3 Si(s) + 4 H2(g)", "electronic energy, and free energy at 200, 300 and 400 °C with each gas at 1 bar, in eV": {"rev-vdW-DF2": [-0.87, -2.29, -2.55, -2.82], "r²SCAN+rVV10": [-0.72, -2.15, -2.41, -2.68], "optB88-vdW": [-0.78, -2.2, -2.47, -2.74], "RPBE": [-0.21, -1.63, -1.89, -2.16]}, "agreement": "The functionals agree on the sign at 300 °C, where they differ by up to 0.66 eV, or 28% of its mean size."}}, "decomposition_in_the_gas": {"method": "Single points in Gaussian bases in our DFT code, on PBE0-D3(BJ) structures, for the single steps that a search with the learned potential OrbMol-v2 found likeliest. Saddles have transition-state theory's rates, and bonds that break without one a ceiling, from rejoining at every collision. The rates are for 10 Pa of the vapour in 100 Pa of N2, and are forward ones alone, so less is lost where the products rejoin. Surfaces, chains and routes of several steps aren't counted, and can be far faster. Against 5 measured rates of silanes' and aluminium alkyls' eliminations at high pressure, the rates were off by a mean factor of 18.1 in ωB97M-V, 19.8 in PBE0-D3(BJ) and 86.0 in r²SCAN-D4. As free-energy barriers, in ωB97M-V, 8 differences between them of over 0.2 eV (0.68 on average) were 29% off, and 100% had the right sign. So ωB97M-V missed our pass mark (tenfold, with differences under 50% off and 85% right in sign). No transition metal's rate was checked, nor the slowing at low pressure. These rates aren't in the simulation.", "Ni(CH2CHCH2)Cp": {"fastest_at_400_°C": "Ni(CH2CHCH2)Cp → NiHCp + CH2CCH2", "doubts": ["Some of these results are doubtful; see the notes after them."], "log10 of a ceiling on the calculated channels' forward rate per second at 200, 300 and 400 °C": {"ωB97M-V": [-7.3, -2.6, 0.7], "PBE0-D3(BJ)": [-8.6, -3.6, -0.2], "r²SCAN-D4": [-12.4, -6.8, -2.9], "ωB97M(2)": [-23.1, -15.6, -10.4], "CCSD(T)": [-15.0, -8.9, -4.7]}, "notes_on_the_results": {"doubts": ["The fastest channel, Ni(CH2CHCH2)Cp → NiHCp + CH2CCH2, needs a change of spin, so its real rate may be lower by many powers of ten.", "ωB97M-V's energy of Ni(CH2CHCH2)Cp → NiHCp + CH2CCH2 is 70 kJ/mol below CCSD(T)'s 337 (both electronic), so the main value is unsure.", "The energy of Ni(CH2CHCH2)Cp → NiHCp + CH2CCH2 by ωB97M(2) lies 97 kJ/mol outside the other functionals' 267 to 313 (all electronic). Either side may be wrong."]}}, "Si3H8": {"fastest_at_400_°C": "Si3H8 → SiH3SiH + SiH4", "log10 of a ceiling on the calculated channels' forward rate per second at 200, 300 and 400 °C": {"ωB97M-V": [-6.4, -2.3, 0.6], "PBE0-D3(BJ)": [-8.8, -4.2, -1.2], "r²SCAN-D4": [-8.9, -4.2, -1.1], "ωB97M(2)": [-6.9, -2.7, 0.2], "CCSD(T)": [-7.0, -2.7, 0.2]}}}}, "simulated_growth": {"about": "Simulated every 25 °C. Growth is the metal's atoms a nm² in the last cycle, and counts from 0.15. It's unlimited, as in chemical vapour deposition, if it's over 30 or if a dose of the precursor by itself still deposits over a quarter as much after 200 to 1,900 s of it, on the shared steps, which lack any traps or routes that this cycle's add. That deposit may then still be changing, by tenfold or more. What one reactant deposits otherwise is named at about that share, and etching is a net loss of the metal. Such rates assume an endless supply of gas. Self-limited growth needn't be saturated, since the cycle may clear the residues that stop a reactant by itself. A window is where growth is self-limited, the metal's share of the deposit is within 9 at.% of the film's, the precursor doesn't go on depositing with its residues, and no foreign solid is named. One is named only if it's favoured at the end of every dose (in unlimited growth, of the precursor's), among the elements and the incomplete set of compounds, nearly all binary, that were calculated. The face also has to hold over one atom a nm² of each of its foreign elements, even if only in whole ligands, so a solid may be favoured within a window too. Of several, the one that gains most for each of its atoms is named, though another may be more stable. Where the cycles swing, and no solid passes that test in all of them, one that passes it in over half of them is named. All four functionals put every checked deposition from a halide, a carbonyl or RuO4 too far uphill, by about half of its enthalpy's mean size, so a lack of growth, or etching, may be false even where they agree.", "doubt": "Any metal from the precursor by itself grows at this compound face's rates, though it would soon cover the face, so such growth may be false. The precursor's carbon has no sink in the model's main runs, so any that stays shuts the face, and limits the growth by assumption. A lack of deposition by the precursor alone, or a window's upper end, is therefore no sign that it's stable. In the other limit, if its carbon can also become graphite with no barrier, which may be too easy, the precursor alone first goes on depositing at 550 °C in rev-vdW-DF2. Only bare C atoms and chains become graphite, so any other fragments can jam the face, and delay that by over 100 K. In rev-vdW-DF2 at 50 to 125 °C a dose converts or removes nearly all of the main solid in the one layer within reach, so with a deeper reach it might go on. Whether rev-vdW-DF2 has a window rests on which adsorbates are assumed to crowd each other.", "rev-vdW-DF2": {"outcomes": {"50 to 100 °C": "self-limited growth, off the film's composition; a dose converts or removes nearly all of the main solid within reach, so the amounts may depend on that assumed depth", "125 °C": "self-limited growth; a dose converts or removes nearly all of the main solid within reach, so the amounts may depend on that assumed depth", "150 to 400 °C": "self-limited growth", "425 to 600 °C": "self-limited growth, with solid C favoured", "625 °C": "self-limited growth, with solid C favoured; a dose converts or removes nearly all of the main solid within reach, so the amounts may depend on that assumed depth", "650 °C": "self-limited growth; a dose converts or removes nearly all of the main solid within reach, so the amounts may depend on that assumed depth"}, "°C": [100, 150, 200, 250, 300, 350, 400], "Ni in a cycle": [11, 6.3, 5.9, 7.4, 7.4, 7.6, 7.9], "Si in a cycle": [12, 13, 12, 15, 15, 15, 16], "Ni from the precursor alone, with no sink for its carbon": [0, 0.019, 0, 0, 0, 0, 0], "Ni from the precursor alone, if its residues can form solids, and its carbon graphite, with no barrier": [0, 0.019, 0, 0, 0, 0, 0], "still_changing_in_the_last_cycle": "450 to 475 °C", "C left in broken ligands by its first dose": [9.6, 5.9, 20, 34, 30, 26, 24]}, "r²SCAN+rVV10": {"outcomes": {"50 °C": "self-limited growth, off the film's composition; a dose converts or removes nearly all of the main solid within reach, so the amounts may depend on that assumed depth", "75 °C": "no growth of NiSi2", "100 to 150 °C": "self-limited growth, off the film's composition; a dose converts or removes nearly all of the main solid within reach, so the amounts may depend on that assumed depth", "175 to 200 °C": "self-limited growth; a dose converts or removes nearly all of the main solid within reach, so the amounts may depend on that assumed depth", "225 to 450 °C": "self-limited growth", "475 to 500 °C": "self-limited growth, with solid SiC favoured", "525 to 650 °C": "self-limited growth, with solid C favoured"}, "°C": [100, 150, 200, 250, 300, 350, 400], "Ni in a cycle": [7.4, 9.3, 10, 7.6, 7.4, 7.7, 7.7], "Si in a cycle": [7.0, 9.8, 20, 15, 15, 15, 16], "Ni from the precursor alone, with no sink for its carbon": [0.013, 0, 0, 0, 0, 0, 0], "Ni from the precursor alone, if its residues can form solids, and its carbon graphite, with no barrier": [0.013, 0, 0, 0, 0, 0, 0], "still_changing_in_the_last_cycle": "500 to 525 °C", "C left in broken ligands by its first dose": [9.7, 14, 30, 32, 30, 28, 26]}, "optB88-vdW": {"outcomes": {"50 to 125 °C": "self-limited growth, off the film's composition; a dose converts or removes nearly all of the main solid within reach, so the amounts may depend on that assumed depth", "150 °C": "self-limited growth; a dose converts or removes nearly all of the main solid within reach, so the amounts may depend on that assumed depth", "175 to 375 °C": "self-limited growth", "400 to 425 °C": "self-limited growth, with solid SiC favoured", "450 to 625 °C": "self-limited growth, with solid C favoured", "650 °C": "self-limited growth; a dose converts or removes nearly all of the main solid within reach, so the amounts may depend on that assumed depth"}, "°C": [100, 150, 200, 250, 300, 350, 400], "Ni in a cycle": [10, 8.2, 4.5, 6.8, 7.6, 7.5, 7.0], "Si in a cycle": [10, 14, 9.1, 14, 15, 15, 14], "Ni from the precursor alone, with no sink for its carbon": [0.006, 0.017, 0.0057, 0, 0, 0.0055, 0.0097], "Ni from the precursor alone, if its residues can form solids, and its carbon graphite, with no barrier": [0.006, 0.017, 0.0057, 0, 0, 0.0055, 0.0097], "still_changing_in_the_last_cycle": "450 to 475 °C", "C left in broken ligands by its first dose": [9.7, 8.8, 4.6, 24, 34, 31, 28]}, "RPBE": {"outcomes": {"50 to 125 °C": "no growth of NiSi2", "150 to 600 °C": "no growth of NiSi2, with solid C favoured", "625 to 650 °C": "self-limited growth, off the film's composition, with solid C favoured"}, "°C": [100, 150, 200, 250, 300, 350, 400], "Ni in a cycle": [0, 0, 0.0065, 0, 0, 0, 0], "Si in a cycle": [0, 0, 0, 0, 0, 0, 0], "Ni from the precursor alone, with no sink for its carbon": [-0.012, -0.014, -0.011, 0.0073, 0, 0, 0], "Ni from the precursor alone, if its residues can form solids, and its carbon graphite, with no barrier": [-0.012, -0.014, -0.011, 0.0073, 0, 0, 0], "still_changing_in_the_last_cycle": "150, 525 and 625 °C", "C left in broken ligands by its first dose": [2.8, 2.3, 0.52, 2.4, 5.5, 7.0, 7.5], "at_400_°C_where_the_cycles_give_no_growth": {"left_on_each_nm2": {"cyclo[CCHCHCHCH]*": 2.4, "Si*": 1.1, "Ni(cyclo[CCHCHCHCH])*": 0.85, "CHCHCH*": 0.25}, "most_limiting_step": "The face is still slowly filling with C, of which the doses remove less than they bring."}}, "rev-vdW-DF2, if every adsorbate crowds every other": {"50 to 150 °C": "no growth of NiSi2", "175 °C": "self-limited growth, with solid SiC favoured", "200 to 300 °C": "no growth of NiSi2", "325 to 525 °C": "no growth of NiSi2, with solid C favoured", "550 °C": "no growth of NiSi2, with solid C favoured; the precursor by itself deposits more if its residues can form Ni3C (which is unstable to its elements at 300 °C, and so stands for an impure film)", "575 °C": "unlimited growth, off the film's composition, with solid C favoured", "600 to 625 °C": "self-limited growth, with solid C favoured", "650 °C": "self-limited growth"}}, "one_simulated_cycle": {"about": "Cycle 57 of rev-vdW-DF2's simulation at 275 °C, on each nm². Only the largest amounts are given.", "doses": [{"dose": "Ni(CH2CHCH2)Cp", "gases_given_off_less_taken_up": {"Ni(CH2CHCH2)Cp(g)": -7.4, "CH3CHCH2(g)": 5.1, "CH2CCH2(g)": 2.0, "CpH(g)": 0.89}, "left_after_its_purge": {"cyclo[CCHCHCHCH]*": 3.9, "cyclo[CH(Si)CHCHCHCH]*": 2.6, "SiCH2CHCH2*": 0.2, "Si*": 0.13}, "change_in_solids": {"NiSi2(s)": 5.2, "NiSi(s)": 2.2}}, {"dose": "Si3H8", "gases_given_off_less_taken_up": {"H2(g)": 14, "CpH(g)": 6.3, "Si3H8(g)": -5.0, "CH3CHCH2(g)": 0.25, "cyclo[CH2CH2CH2CHCH](g)": 0.18}, "left_after_its_purge": {"Si*": 16}, "change_in_solids": {"NiSi2(s)": 2.2, "NiSi(s)": -2.2}}]}, "simulated_window_up_to_400_°C": {"rev-vdW-DF2": "125 to 400 °C", "r²SCAN+rVV10": "175 to 400 °C", "optB88-vdW": "150 to 375 °C", "RPBE": "none", "agreement": "The functionals disagree on whether there is one.", "rev-vdW-DF2, if every adsorbate crowds every other": "none", "what the precursor's own deposition leaves of each window if its carbon can also become graphite with no barrier": {"rev-vdW-DF2": "125 to 400 °C", "r²SCAN+rVV10": "175 to 400 °C", "optB88-vdW": "150 to 375 °C"}, "caveat": "Within rev-vdW-DF2's window, a long dose of the precursor by itself favours solid C. It might go on decomposing on that solid, which the model can't show, so a real window may end far lower.", "solids_within_a_cycle": "At 275 °C rev-vdW-DF2 favours solid C after Ni(CH2CHCH2)Cp, by 1.13 eV an atom. The model keeps such atoms on top, for another dose to remove, so a real film may be less pure, or that solid.", "self-limited growth, without the window's other conditions": {"rev-vdW-DF2": "50 to 400 °C", "r²SCAN+rVV10": "50 and 100 to 400 °C", "optB88-vdW": "50 to 400 °C", "RPBE": "none"}}}